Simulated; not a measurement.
{"step": "Ti(CH3CH(CH3)O)4* → Ti(CH3CH(CH3)O)3(CH3C(CH3)O)* + H*", "face": "TiN(100)", "about": "Part of a network of reactions for the thermal atomic layer deposition of TiN on itself. The slab was cut from the crystal at rev-vdW-DF2's lattice (a = 4.230 Å), and is 6.4 Å thick, with its lowest 50% of atoms held and N and Ti outermost. In rev-vdW-DF2 it had the lowest surface energy of 6 endings with the film's own formula, of 6 low-index faces that aren't polar, each in its smallest cell. In rev-vdW-DF2's tests of this slab with Cl, CO and an adatom, a finer k-mesh than the energies' moved an energy of adsorption by up to 0.03 eV (1.4%), a wider cell (where the site was the same) by 0.010 eV (0.5%), and more held layers by 0.12 eV (6.2%), where the percentages are of those energies' mean size. Its low work function can bring the program's warning of density in the vacuum, but 7.5 Å more vacuum moved the energies of NH₃, NH₂ and Br by under 0.001 eV (0.1% of their binding). Vibrations are taken on a rigid slab, so by the reduced mass the stretch of a bond to one of its N, other than H's, can be a quarter or more too low.", "method": "Plane-wave PAW DFT in our DFT code. rev-vdW-DF2 made the structures and vibrations, from starts that learned potentials proposed, and r²SCAN+rVV10, optB88-vdW and RPBE are single points on those structures. optB88-vdW is close kin to rev-vdW-DF2, so their agreement shows little, and RPBE has no dispersion, so it binds large fragments too weakly. A star marks what is adsorbed. Each fragment is alone in its cell on a clean face, where a film that grows is crowded and rough. Energies are electronic, with no zero-point energy unless they say so. The slab is Ti60N60, with its lowest 60 atoms held, in a cell of 1.34 nm² by 27.5 Å, with a dipole correction. Its k-mesh is 2×2 shifted for structures and 2×2 shifted for energies, which are extrapolated from a Gaussian smearing of 0.2 eV. Each energy had a search for lower electronic states. rev-vdW-DF2's also tested for a magnet, and the other methods have spin only where it found one. Wavenumbers are with the slab held still, so by the reduced mass the stretch of a bond to one of its atoms is too low, by up to about half where that atom is much the lighter. Reactants and products are each at their lowest found, and apart, from runs that aren't among those timed here. For a metal complex that any cycle doses, a whole silane, H2, O2, O3 and N2O, that is only among the forms in which it lands from the gas. Free molecules and solids were relaxed in rev-vdW-DF2 too, in cells and meshes of their own, and each method has one cutoff for them and the slab. Atoms count as bonded within 1.22 times the sum of their covalent radii plus 0.1 Å, and hollows of different stacking aren't told apart.", "search": "The learned potential PET-MAD began 18 scans and 40 guesses with the bonds half made, and refined the lowest, which it also tried at 24 other places. Another learned potential climbed from 32 copies of the lowest tops. DFT tried 2 of the lowest paths, and a lower one may exist. Moves between sites and conformers are taken to be faster than the step. One calculator jumped between all these structures, which is the likely cause of any warning on its trajectory's energy.", "known_errors": ["Against 15 barriers of small molecules on Ru, Rh, Ir and NiAl, derived from measurements (three are those of functionals that match molecular beams, one of them RPBE), the mean absolute error was 0.41 eV (46% of the mean size) in rev-vdW-DF2, 0.50 (55%) in r²SCAN+rVV10, 0.35 (39%) in optB88-vdW and 0.16 (18%) in RPBE. On average rev-vdW-DF2 put the 7 from the gas 0.56 eV (77%) too low, the 5 splittings on the surface 0.29 eV (31%) too low and the 3 recombinations 0.28 eV (22%) too high. In rev-vdW-DF2, 29 differences between them of over 0.2 eV (0.87 on average) were 58% off, and 86% had the right sign. So rev-vdW-DF2 missed our pass mark (0.2 eV and 25%, with differences under 50% off and 85% right in sign). RPBE met it. Trends between faces are barely tested. No measured case had a halogen, a precursor or a large ligand, or was on Mo or a silicide.", "In all 26 whole reactions that were checked against tabulated enthalpies (of metal halides, carbonyls and RuO₄), all four methods put the way from the gaseous precursor to the film too far uphill, by a mean 1.6 to 1.9 eV a molecule (47% to 57% of the mean size). Their spread doesn't show this error, and how it's shared among the steps is unknown.", "A random 162 steps were searched again on PET-MAD alone, about three times as hard and from another seed. In rev-vdW-DF2 its top was over 0.1 eV lower (about 14% of a typical barrier) in 24, and that much higher in 11. Only 10 of the lower ones were converged saddles that lead to the products, and those were at most 0.5 eV lower.", "As a test of the program alone, VASP made r²SCAN+rVV10 single points on the same structures for 1099 steps of smaller fragments without spin. Its barriers differed from our DFT code's by a mean 0.004 eV (0.6% of their mean size), and by at most 0.03."], "outcome": "The top is a saddle that was converged on DFT's forces, with a negative curvature along its mode. DFT relaxations from its two sides gave the structures before and after it. Those could stop at 0.05 eV/Å, so either may be a shelf and no true minimum.", "top_above_the_reactants_eV": {"rev-vdW-DF2": 1.79, "r²SCAN+rVV10": 1.87, "optB88-vdW": 1.8, "RPBE": 1.76, "range": "0.11 eV, 6% of their mean size (0.08 eV without RPBE)"}, "top_above_the_free_molecule_eV": {"rev-vdW-DF2": -2.12, "r²SCAN+rVV10": -2.73, "optB88-vdW": -2.57, "RPBE": 1.43, "range": "4.16 eV, 188% of their mean size (0.61 eV without RPBE)", "signs": "differ, but only by RPBE's"}, "reaction_energy_eV": {"rev-vdW-DF2": 1.35, "r²SCAN+rVV10": 1.18, "optB88-vdW": 1.3, "RPBE": 1.51, "range": "0.33 eV, 25% of their mean size (0.17 eV without RPBE)", "signs": "agree"}, "rates": {"about": "By transition-state theory, at kT/h over the highest in free energy of the top and the two sides, with no tunnelling, diffusion or count of equivalent paths. Where two fragments meet, a constant is per site, and is to be multiplied by both coverages. The adsorbate's atoms vibrate harmonically on a rigid slab, with imaginary modes and those under 50 cm⁻¹ raised to that, which understates the entropy of what is loosely bound.", "°C": [200, 300, 400], "forward": {"rev-vdW-DF2_zero_point_change_to_the_top_eV": -0.14, "rev-vdW-DF2_prefactor_over_the_top_at_300_°C_per_s": "4.8e+12", "log10_rate_constant_per_s": {"rev-vdW-DF2": [-4.9, -1.8, 0.4], "r²SCAN+rVV10": [-5.8, -2.5, -0.2], "optB88-vdW": [-5.0, -1.9, 0.3], "RPBE": [-4.6, -1.6, 0.6], "range": [1.2, 0.9, 0.8], "range_without_RPBE": [0.9, 0.7, 0.6]}}, "backward": {"rev-vdW-DF2_zero_point_change_to_the_top_eV": 0.02, "rev-vdW-DF2_prefactor_over_the_top_at_300_°C_per_s": "3.0e+13", "log10_rate_constant_per_s": {"rev-vdW-DF2": [8.5, 9.4, 10.0], "r²SCAN+rVV10": [5.8, 7.2, 8.2], "optB88-vdW": [7.9, 8.9, 9.6], "RPBE": [10.5, 11.1, 11.5], "range": [4.7, 3.9, 3.3], "range_without_RPBE": [2.7, 2.2, 1.8]}}, "from_the_gas": {"about": "Of an ideal gas that is trapped at every collision, and then either leaves or takes this step, on 15 sites a nm².", "collisions_per_site_and_s_at_10_Pa": [4800.0, 4400.0, 4000.0], "log10_chance_per_collision": {"rev-vdW-DF2": [0.0, 0.0, 0.0], "r²SCAN+rVV10": [0.0, 0.0, 0.0], "optB88-vdW": [0.0, 0.0, 0.0], "RPBE": [-24.8, -22.2, -20.4], "range": [24.8, 22.2, 20.4], "range_without_RPBE": [0.0, 0.0, 0.0]}}}, "in_rev-vdW-DF2": {"apart": {"Ti(CH3CH(CH3)O)4*": "Ti to 1 N and 4 Ti; O to 1 Ti (×4)", "Ti(CH3CH(CH3)O)3(CH3C(CH3)O)*": "Ti to 1 N and 4 Ti; O to 1 Ti (×3); C to 1 Ti", "H*": "H to 1 Ti"}, "along_the_path": {"before": {"eV_against_the_top_on_the_structures_mesh": -1.68, "parting_C6–H7_Å": 1.11, "bonded": "Ti to 1 N and 4 Ti; O to 1 Ti (×4)"}, "top": {"eV_against_the_top_on_the_structures_mesh": 0.0, "parting_C6–H7_Å": 2.13, "bonded": "Ti to 1 N and 4 Ti; H to 1 Ti; O to 1 Ti (×3)"}, "after": {"eV_against_the_top_on_the_structures_mesh": -0.43, "parting_C6–H7_Å": 3.33, "bonded": "Ti to 1 N and 4 Ti; H to 1 Ti; O to 1 Ti (×3)"}}, "at_the_top": {"bonds_to_the_slab_Å": {"Ti1–N(s)": [1.96], "Ti1–Ti(s)": [2.95, 2.95, 2.96, 3.01], "H7–Ti(s)": [1.89], "O23–Ti(s)": [2.08], "O34–Ti(s)": [2.11], "O45–Ti(s)": [2.09]}, "own_bonds_Å": {"C2–C6": 1.5, "Ti1–H7": 1.93, "C6–C8": 1.5, "Ti1–O12": 2.21, "C6–O12": 1.26, "C13–C17": 1.53, "C17–C19": 1.53, "Ti1–O23": 2.02, "C17–O23": 1.43, "C24–C28": 1.53, "C28–C30": 1.53, "Ti1–O34": 2.03, "C28–O34": 1.44, "C35–C39": 1.53, "C39–C41": 1.53, "Ti1–O45": 2.02, "C39–O45": 1.43}, "bader_charge_e": -0.78, "bader_charges_e": {"Ti1": 1.92, "C2": -0.01, "C6": 0.87, "C8": -0.0, "O12": -1.18, "C13": 0.02, "C17": 0.53, "C19": -0.01, "O23": -1.16, "C24": 0.01, "C28": 0.52, "C30": 0.03, "O34": -1.16, "C35": -0.01, "C39": 0.54, "C41": 0.01, "O45": -1.17}, "work_function_eV": {"clean": 3.18, "with_it": 2.61}, "d_band_centre_of_the_bonded_atoms_when_clean_eV": 0.79, "largest_move_of_a_slab_atom_Å": 0.18, "wavenumbers_cm-1": "155i 49 50 62 67 79 91 98 109 122 131 138 142 152 156 162 173 176 189 193 209 215 224 228 234 241 254 265 282 289 298 303 318 324 335 368 402 407 414 420 429 438 486 500 520 535 540 674 761 810 814 818 867 885 892 893 899 901 903 903 915 926 934 994 1025 1079 1084 1091 1099 1103 1105 1109 1140 1142 1144 1208 1288 1302 1308 1311 1313 1314 1323 1326 1329 1330 1333 1337 1338 1356 1358 1389 1402 1410 1414 1417 1422 1427 1428 1431 1432 1437 1439 1445 1458 1475 1478 1501 2794 2851 2890 2897 2904 2914 2918 2922 2925 2937 2955 2967 2970 2971 2981 2983 2984 2998 3015 3016 3021 3031 3034 3040 3066 3069 3072", "structure_Å": "Ti1 0.00 0.00 2.02; C2 1.56 -2.68 3.71; H3 2.47 -3.11 3.27; H4 0.70 -2.88 3.07; H5 1.41 -3.16 4.70; C6 1.74 -1.20 3.94; H7 1.67 -0.94 1.82; C8 3.14 -0.77 4.28; H9 3.17 0.26 4.64; H10 3.56 -1.44 5.04; H11 3.78 -0.87 3.38; O12 0.77 -0.41 4.05; C13 1.25 3.76 3.39; H14 1.32 4.37 2.47; H15 1.84 4.27 4.17; H16 0.21 3.72 3.72; C17 1.81 2.36 3.14; H18 1.64 1.76 4.06; C19 3.31 2.41 2.86; H20 3.54 3.22 2.14; H21 3.87 2.64 3.78; H22 3.67 1.45 2.47; O23 1.10 1.69 2.10; C24 -1.97 -3.76 3.17; H25 -2.85 -4.12 3.73; H26 -1.07 -4.05 3.73; H27 -1.96 -4.25 2.19; C28 -2.05 -2.24 3.02; H29 -3.02 -1.97 2.55; C30 -1.98 -1.60 4.41; H31 -1.94 -0.51 4.36; H32 -2.88 -1.89 4.97; H33 -1.10 -1.95 4.96; O34 -1.03 -1.74 2.13; C35 -2.42 3.29 2.88; H36 -3.23 3.55 2.17; H37 -2.63 3.84 3.81; H38 -1.46 3.63 2.49; C39 -2.40 1.78 3.14; H40 -1.84 1.60 4.08; C41 -3.83 1.25 3.31; H42 -4.43 1.50 2.42; H43 -4.31 1.71 4.18; H44 -3.84 0.16 3.45; O45 -1.72 1.06 2.11; Ti(s) -1.87 1.12 0.02; Ti(s) 1.11 1.87 0.02; Ti(s) -1.12 -1.86 0.02; Ti(s) 1.88 -1.12 -0.05; N(s) 0.00 0.01 0.06"}}, "notes": ["Whatever has over nine atoms other than H is in a wider cell than the rest. Each energy is taken against its own cell's clean slab."], "run_times": ["a search for a fragment's poses with the learned potential PET-MAD (165 atoms): 2,953 s on 16 vCPUs (AMD EPYC).", "a search for a step's saddles with the learned potential PET-MAD (165 atoms): 4,424 s on 16 vCPUs (Intel Xeon).", "rev-vdW-DF2 search for a saddle and its ends in our DFT code, with the learned potential PET-MAD choosing the steps (165 atoms): 5,273 s on 16 vCPUs (Intel Xeon).", "rev-vdW-DF2 relaxation of a slab in our DFT code (120 atoms): 53 s on 16 vCPUs (AMD EPYC).", "rev-vdW-DF2 single point on a slab in our DFT code, with a search for lower electronic states, 3 runs (120 to 165 atoms): 42 to 694 s each on 16 vCPUs (AMD EPYC).", "r²SCAN+rVV10 single point on a slab in our DFT code, with a search for lower electronic states, 2 runs (120 to 165 atoms): 316 to 413 s each on 16 vCPUs (Intel Xeon).", "optB88-vdW single point on a slab in our DFT code, with a search for lower electronic states, 2 runs (120 to 165 atoms): 58 to 143 s each on 16 vCPUs (AMD EPYC, Intel Xeon).", "RPBE single point on a slab in our DFT code, with a search for lower electronic states, 2 runs (120 to 165 atoms): 42 to 57 s each on 16 vCPUs (AMD EPYC).", "searches for saddles and their ends with a learned potential, and not DFT (165 atoms): 30 s on one shared H100.", "rev-vdW-DF2 force constants of an adsorbate by finite differences in our DFT code, 8 runs (165 atoms): 917 to 1,343 s each on 16 vCPUs (AMD EPYC, Intel Xeon)."]}